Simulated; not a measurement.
{"material": "amorphous Ta₆₁Ti₃₉ oxide", "family": "optical oxide films and glasses", "design": {"base": "Ti", "second": "Ta", "second_percent": 61, "third": null, "third_percent": 0, "fourth": null, "fourth_percent": 0}, "nominal_atomic_percent": {"O": 69.74, "Ta": 18.46, "Ti": 11.8}, "method": "One cell of this glass, which learned potentials quenched from the melt and DFT then relaxed. One cell's values scatter about the glass's. Springs kept the hot anions from pairing. So fast a quench leaves more disorder than a real glass has, and the composition may really crystallise or unmix. VASP then calculated the cells in r²SCAN+rVV10 at one k-point, without spin. A cell counts as relaxed if no force is over 0.15 eV/Å. A learned potential proposes how the ions follow a strain or a field, and directions in which it slides are pinned. That can leave one cell's modulus a fifth too high. The moduli are Voigt's averages, an upper bound. Neighbours are counted within 1.32 times the cation's usual distance to its three nearest anions, and their means are over the cations. The mean bond length averages each kind of bond's median. The formation energy is from the elements' crystals and molecules, whose runs had their own cutoff and k-meshes, with no correction. The electrons' responses are plain r²SCAN's. The spectrum is of independent electrons on a finer mesh, with the empty bands raised by HSE06's shift. Tauc's line is fitted where α is 30,000 to 200,000 per cm, and no gap is given where it ends well below the cells' lowest transitions. The index is at 633 nm, from ε∞ in a finite field, with that spectrum's dispersion.", "check_against_measurements": {"summary": "Against measurements on dense films and bulk glasses of oxides and oxynitrides, this method's mean error, and its root-mean-square error in a change, were: density 1% low and 5% (45 cases); Young's modulus 18% low and 21% (29 cases); index 1% high and 3% (34 cases); dielectric constant κ 3% low and 37% (76 cases); Tauc gap 13% low and 23% (31 cases, and 1 with no value). Over amorphous materials of all sorts, they were 1% high and 2% for 50 bond lengths, and 1% high and 13% for 53 coordination numbers. No formation energy or thermal conductivity was compared.", "properties": {"density": {"bar": "met", "least_change_taken_as_resolved": "12%"}, "Young's modulus": {"bar": "missed, with an error in a change of 21% (23% among films), against a bar of 11% and 64% for predicting no change", "least_change_taken_as_resolved": "26%"}, "refractive index": {"bar": "missed, with an error in a change of 4.1% among films, against a bar of 3.5% and 19% for predicting no change", "least_change_taken_as_resolved": "7%"}, "dielectric constant κ": {"bar": "missed, with an error in a change of 37% (45% among films), against a bar of 15% and 90% for predicting no change", "least_change_taken_as_resolved": "57%"}, "Tauc gap": {"bar": "missed, with an error in a change of 23%, against a bar of 9% and 39% for predicting no change", "least_change_taken_as_resolved": "26%"}, "mean bond length": {"bar": "missed, with an error in a change of 2.7% among films, against a bar of 2% and 22% for predicting no change", "least_change_taken_as_resolved": "4%"}, "mean coordination number": {"bar": "missed, with an error in a change of 13% (15% among films), against a bar of 10% and 69% for predicting no change", "least_change_taken_as_resolved": "17%"}}}, "atoms_in_the_cell": {"O": 67, "Ta": 18, "Ti": 11}, "density_g_per_cm3": 6.012, "youngs_modulus_gpa": 73.31, "mean_coordination": 5.276, "mean_bond_length_angstrom": 1.918, "formation_energy_ev_per_atom": -3.085, "static_dielectric_constant": 17.596, "refractive_index": 2.113, "tauc_gap_ev": 4.502, "bulk_modulus_gpa": 40.493, "shear_modulus_gpa": 30.59, "electronic_dielectric_constant": 4.264, "hse06_gap_between_levels_at_gamma_ev": 4.472, "failures": [], "structure_from_the_learned_potential": {"cubic_cell_side_angstrom": 10.972, "positions_angstrom": {"O": [[5.304, 1.097, 7.516], [6.684, 10.806, 9.352], [10.35, 7.62, 7.238], [0.295, 3.586, 3.003], [5.93, 8.136, 3.452], [3.631, 5.1, 10.077], [9.215, 8.155, 3.243], [8.608, 6.47, 9.29], [3.975, 6.674, 5.197], [8.242, 5.974, 6.776], [4.929, 4.229, 5.937], [10.098, 10.715, 6.58], [10.796, 0.604, 4.34], [4.58, 9.639, 7.997], [10.554, 7.946, 0.578], [2.804, 9.048, 1.479], [1.504, 7.183, 3.179], [2.828, 8.179, 9.478], [9.335, 0.258, 1.085], [1.472, 5.925, 5.526], [7.625, 0.532, 7.121], [5.44, 9.893, 0.832], [2.74, 0.5, 8.798], [8.564, 10.388, 4.144], [3.423, 3.087, 8.204], [7.442, 3.325, 7.14], [4.018, 1.84, 5.324], [9.037, 2.103, 2.794], [9.493, 2.319, 5.779], [5.442, 5.001, 3.33], [3.1, 6.031, 7.79], [7.331, 6.361, 1.471], [9.941, 5.807, 2.064], [5.934, 5.634, 8.296], [6.976, 1.361, 0.996], [6.84, 1.484, 4.679], [3.519, 8.757, 4.02], [2.247, 2.798, 10.464], [5.64, 10.09, 5.586], [5.73, 2.831, 9.379], [5.025, 2.179, 3.018], [10.147, 4.36, 7.326], [2.033, 0.504, 6.355], [0.601, 5.889, 9.175], [9.468, 9.895, 9.482], [7.783, 8.801, 7.547], [2.59, 8.543, 6.614], [10.163, 4.929, 4.738], [0.345, 1.731, 8.147], [1.125, 2.956, 5.715], [2.788, 4.137, 3.807], [0.823, 9.591, 8.314], [8.326, 2.11, 9.665], [7.993, 4.053, 4.224], [6.335, 8.024, 9.62], [4.225, 1.598, 0.378], [0.853, 10.778, 10.754], [4.605, 7.117, 1.43], [1.88, 6.563, 0.51], [8.23, 8.915, 0.622], [8.638, 3.821, 1.149], [5.191, 4.149, 0.752], [10.603, 2.199, 10.862], [5.804, 7.472, 6.631], [0.514, 8.794, 4.996], [4.879, 10.697, 3.022], [0.253, 9.64, 2.201]], "Ta": [[8.679, 1.259, 4.403], [1.067, 1.512, 9.887], [8.742, 2.062, 0.556], [4.183, 3.288, 10.326], [7.041, 1.938, 8.306], [8.694, 4.304, 6.012], [4.481, 3.628, 4.161], [8.917, 7.338, 1.642], [9.514, 4.165, 2.916], [2.362, 6.379, 9.676], [2.123, 7.596, 5.019], [10.217, 9.88, 0.216], [4.662, 5.85, 6.885], [0.33, 1.263, 6.268], [3.5, 1.524, 7.326], [10.014, 6.055, 8.133], [10.39, 9.71, 3.854], [6.364, 10.056, 7.483]], "Ti": [[7.114, 7.023, 8.214], [6.733, 9.453, 10.587], [2.713, 9.468, 8.187], [5.1, 8.275, 4.936], [4.446, 8.814, 2.186], [1.396, 7.926, 1.594], [5.232, 0.676, 4.521], [1.042, 4.34, 4.605], [5.339, 0.91, 1.53], [10.131, 9.404, 7.797], [5.638, 5.674, 1.655]]}}, "structure_relaxed_by_dft": {"cubic_cell_side_angstrom": 11.028, "positions_angstrom": {"O": [[5.345, 1.101, 7.61], [6.712, 10.845, 9.425], [10.381, 7.697, 7.245], [0.32, 3.604, 3.037], [5.976, 8.197, 3.497], [3.527, 5.076, 10.117], [9.258, 8.227, 3.254], [8.619, 6.563, 9.308], [3.987, 6.718, 5.225], [8.277, 6.003, 6.8], [4.965, 4.253, 5.966], [10.123, 10.771, 6.57], [10.87, 0.61, 4.372], [4.562, 9.743, 7.974], [10.587, 7.983, 0.621], [2.842, 9.12, 1.526], [1.595, 7.212, 3.176], [2.836, 8.245, 9.492], [9.362, 0.224, 1.105], [1.478, 5.953, 5.537], [7.644, 0.557, 7.168], [5.482, 9.95, 0.853], [2.736, 0.491, 8.844], [8.62, 10.477, 4.148], [3.426, 3.071, 8.224], [7.525, 3.344, 7.213], [4.092, 1.838, 5.374], [9.127, 2.105, 2.81], [9.565, 2.328, 5.834], [5.466, 5.016, 3.34], [3.108, 6.088, 7.833], [7.358, 6.371, 1.504], [9.975, 5.847, 2.146], [5.938, 5.68, 8.336], [7.031, 1.388, 1.046], [6.89, 1.487, 4.682], [3.562, 8.815, 4.059], [2.26, 2.726, 10.509], [5.684, 10.155, 5.616], [5.747, 2.902, 9.403], [5.046, 2.174, 3.027], [10.208, 4.417, 7.377], [2.054, 0.511, 6.378], [0.56, 6.02, 9.218], [9.526, 9.931, 9.516], [7.791, 8.866, 7.555], [2.579, 8.585, 6.632], [10.234, 4.925, 4.781], [0.336, 1.679, 8.187], [1.128, 2.961, 5.754], [2.828, 4.127, 3.861], [0.815, 9.69, 8.304], [8.349, 2.085, 9.756], [8.066, 4.015, 4.269], [6.32, 8.102, 9.625], [4.304, 1.6, 0.349], [0.84, 10.76, 10.806], [4.66, 7.18, 1.457], [1.896, 6.685, 0.49], [8.259, 8.923, 0.604], [8.753, 3.83, 1.157], [5.167, 4.205, 0.733], [10.668, 2.124, 10.912], [5.818, 7.494, 6.662], [0.524, 8.816, 4.99], [4.927, 10.749, 3.04], [0.254, 9.697, 2.221]], "Ta": [[8.745, 1.285, 4.439], [1.087, 1.431, 9.918], [8.83, 2.053, 0.582], [4.18, 3.295, 10.369], [7.073, 1.973, 8.382], [8.769, 4.319, 6.065], [4.528, 3.625, 4.192], [8.953, 7.362, 1.671], [9.582, 4.169, 2.953], [2.339, 6.439, 9.702], [2.143, 7.628, 5.031], [10.233, 9.897, 0.219], [4.666, 5.876, 6.912], [0.338, 1.261, 6.294], [3.533, 1.501, 7.364], [10.028, 6.136, 8.152], [10.443, 9.766, 3.874], [6.389, 10.142, 7.54]], "Ti": [[7.11, 7.078, 8.237], [6.754, 9.489, 10.648], [2.711, 9.517, 8.2], [5.129, 8.332, 4.976], [4.498, 8.875, 2.215], [1.423, 8.011, 1.62], [5.286, 0.666, 4.544], [1.062, 4.346, 4.64], [5.392, 0.918, 1.538], [10.172, 9.478, 7.815], [5.653, 5.699, 1.67]]}}, "run_times": ["melt and quench on the learned potential PET-MAD-S 1.6, 6 runs (96 to 99 atoms): 4,000 to 5,630 s each on 4 vCPUs (Intel Xeon).", "r²SCAN+rVV10 relaxation in VASP, 6 runs (96 to 99 atoms): 530 to 2,783 s each on 16 vCPUs (AMD EPYC).", "r²SCAN response to a field in VASP, 4 runs (96 to 99 atoms): 1,227 to 3,271 s each on 16 vCPUs (AMD EPYC, Intel Xeon).", "r²SCAN+rVV10 force constants in VASP, 4 runs (96 to 99 atoms): 537 to 1,037 s each on 16 vCPUs (AMD EPYC, Intel Xeon).", "r²SCAN+rVV10 elastic constants in VASP, 6 runs (96 to 99 atoms): 949 to 2,565 s each on 16 vCPUs (AMD EPYC, Intel Xeon).", "HSE06 levels in VASP, 4 runs (96 to 99 atoms): 167 to 319 s each on 16 vCPUs (AMD EPYC, Intel Xeon).", "r²SCAN optical spectrum in VASP, 4 runs (96 to 99 atoms): 549 to 1,067 s each on 16 vCPUs (AMD EPYC)."]}